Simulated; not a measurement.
{"formula": "PdP2O6", "space_group": "Pmna", "property": "quasiparticle band gap", "method": {"name": "G₀W₀ from r²SCAN, without phonons or spin–orbit coupling, but for the values that name the coupling", "program": "dft", "known_error": "In our tests on nine compounds of Fe, Co, Ni, Ru or Pt without moments, whose gaps are under 3 eV, G₀W₀ from r²SCAN missed the measured gap by 0.25 eV on average, and was usually too wide."}, "notes": ["For the gap with spin–orbit coupling, each band edge is moved as the coupling moves it in r²SCAN.", "Excitons absorb light below this gap: by some tens of meV in a covalent semiconductor, by up to several tenths of an eV in an oxide, and by 1 to 4 eV where molecular ions or separate groups, such as NO₂⁻ or VO₄³⁻, hold them.", "The DFT code gives the quasiparticle levels, and our own scripts extrapolate them in plane waves and k-points and interpolate them onto a denser mesh of k-points.", "Coordinates of k are in the reciprocal axes of the conventional cell."], "caution": "Some of these results are doubtful; see the notes after them.", "values": {"band_gap_eV": 5.01, "gap_type": "indirect", "valence_top_at": "zone-boundary point k = (0, 0.5, 0.5)", "conduction_bottom_at": "Γ", "least_direct_gap_eV": 5.09, "least_direct_gap_at": "zone-boundary point k = (0, 0, 0.5)", "numerical_error_eV": 0.06, "quasiparticle_weight_at_valence_top": 0.77, "quasiparticle_weight_at_conduction_bottom": 0.78, "gap_between_the_same_states_in_r²SCAN_eV": 2.21, "gap_between_the_same_states_with_bare_exchange_eV": 13.5, "band_gap_with_spin_orbit_eV": 4.97, "least_direct_gap_with_spin_orbit_eV": 5.04}, "structure": {"cell": {"a": 12.493, "b": 4.583, "c": 4.271}, "sites": [["Pd", "2a", 0, 0, 0], ["P", "4f", 0.1722, 0.5, 0], ["O", "4g", 0.25, 0.3523, 0.25], ["O", "8i", 0.1135, 0.2642, 0.8287]], "relaxed_in": "r²SCAN", "starting_structure": "a measured one from the Crystallography Open Database"}, "ground_state": {"method": "r²SCAN", "program": "dft", "energy_above_hull_meV_per_atom": 0, "band_gap_eV": 2.21, "magnetic_order": "none"}, "notes_on_the_results": {"notes": ["In r²SCAN the valence-band top is at the zone-boundary point k = (0.5, 0.5, 0.5), where G₀W₀'s band is too near its own top to tell which is higher.", "On 36 k-points, with the screening and the empty bands cut off at 100 eV, G₀W₀'s gap is an unconverged 4.94 eV. Extrapolating the mesh, from 16 and 36 points, changes that by −0.01 eV. Extrapolating the basis, by runs with harder PAW files and cutoffs of up to 260 eV on a coarser mesh, and by a remainder that is fitted to higher cutoffs in small cells, changes it by +0.07 eV. The numerical error is about ±0.06 eV, mostly from the basis.", "G₀W₀ more than doubles r²SCAN's gap, so it depends more than usual on that start. In our tests on 14 such crystals, a start from HSE06 gave 0.1 to 1.3 eV more, with a median of 0.45."]}, "run_times": {"this_property": ["G₀W₀@r²SCAN quasiparticle energies with their ground state, 4 runs (18 atoms): from 23 s (4 k-points, 619 bands, 100 eV screening cutoff) to 1.7 min (4 k-points, 1,241 bands, 165 eV screening cutoff) on 4 vCPUs (Intel Xeon), summing to 4.8 min.", "G₀W₀@r²SCAN quasiparticle energies with their ground state, 2 runs (18 atoms): 65 s (36 k-points, 619 bands, 100 eV screening cutoff) and 1.8 min (4 k-points, 2,392 bands, 260 eV screening cutoff) on 16 vCPUs (Intel Xeon).", "r²SCAN single point with band energies (18 atoms, 40 k-points, bands at 17 k-points): 21 s on 4 vCPUs (Intel Xeon).", "r²SCAN+SOC single point with band energies (18 atoms, 40 k-points, with a search for the band edges over many further k-points): 38 s on 16 vCPUs (Intel Xeon).", "Together these used 77 vCPU-minutes."]}}